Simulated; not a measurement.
{"formula": "Ca9Ge3N2", "space_group": "P-3m1", "property": "magnetic ground state among collinear orders", "method": {"name": "r²SCAN", "program": "dft", "known_error": "On metals with no moment on V to Ni or in an f shell in our tests, it told rightly whether a magnet has a net moment or is an antiferromagnet in 4 of 7, gave moments to 7 of 18 that have no magnetic order, and made weak magnets' moments several times too large. Its competing phases and elements may have used one too. Put on one zero, their energies agreed within 0.13 meV per atom in nine of ten, but about one magnetic run in fifty ended in another state."}, "notes": ["The polarisation is averaged over about 0.1 eV.", "r²SCAN can give a metal moments that are too large, or that the real one lacks, and can choose the wrong order."], "caution": "Some of these results are doubtful; see the notes after them.", "structure": {"cell": {"a": 6.795, "c": 8.347}, "sites": [["Ca", "3e", 0.5, 0, 0], ["Ca", "6i", 0.1733, 0.8267, 0.3235], ["Ge", "1a", 0, 0, 0], ["Ge", "2d", "1/3", "2/3", 0.66], ["N", "2d", "1/3", "2/3", 0.168]], "relaxed_in": "r²SCAN", "starting_structure": "a calculated one from the Alexandria database"}, "values": {"magnetic_order": "ferromagnetic", "kind_of_order_is_decided_in_this_method": true, "net_moment_μB_per_formula_unit": 0.95, "magnetisation_T": 0.033, "spin_polarisation_at_fermi_level_percent": 4, "list_of_orders": [{"order": "parallel spins", "energy_meV_per_magnetic_atom": 0}, {"order": "no moments", "energy_meV_per_magnetic_atom": 29}]}, "ground_state": {"method": "r²SCAN", "program": "dft", "energy_above_hull_meV_per_atom": 1}, "notes_on_the_results": {"notes": ["By their coarse meshes of k-points, the list's energies can be several meV off.", "The moment lies between the atoms.", "This is the lowest state found from seven collinear starts. The list's distances and energies, per magnetic atom, are from rougher runs with fewer k-points, on the structure relaxed from parallel spins. With the two compared states relaxed and with the full k-points, the best other state lies 28 meV per magnetic atom higher. Most of the moment lies outside the spheres of the atoms that count as magnetic, so these energies aren't couplings between those atoms' spins. The atoms that count as magnetic here are 2/3 of the Ca and 2/3 of the Ge."]}}